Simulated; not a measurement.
{"formula": "Mn2SiO4", "space_group": "Pnma", "property": "the thermal expansion, the Grüneisen parameter, and the volume and bulk modulus when warm", "method": {"name": "quasi-harmonic phonons, starting from the crystal as relaxed in r²SCAN+U (U = 1.7 eV on Mn)", "program": "The DFT code; the learned potential PET-OMat", "settings": {"functional": "r2SCAN+U", "axes": false}, "run_in": "r²SCAN+U", "by_quantity": ["bulk modulus: r²SCAN+U, Reuss's bound at 300 K", "Grüneisen parameter: r²SCAN+U, quasi-harmonic to first order, at 300 K", "heat capacity: r²SCAN+U, quasi-harmonic to first order, at constant pressure, with the electrons' part, if any, at 300 K", "linear thermal expansion: r²SCAN+U, quasi-harmonic to first order, at 300 K; a mean over directions", "mean linear thermal expansion: r²SCAN+U, quasi-harmonic to first order; a mean over directions"], "in_general": "Phonons at a few wavevectors are calculated with the crystal pulled and pushed, after relaxing it in the chosen functional. Grüneisen's relation gives the expansion, at the volume of 0 K. Further anharmonicity and magnetic disorder are left out. For 50 simple crystals at 300 K, PBEsol and r²SCAN were typically 5–10% off measurement, and one time in ten a quarter off (Adachi, 2009; Corruccini and Gniewek, 1961; others). The DFT code gives the forces and stresses. Our own scripts take the compliance and the phonons by finite differences, and sum over the modes. Learned potentials, on structures that they relaxed, usually guide the choice of wavevectors and swelling.", "caveats": ["Learned potentials only chose its wavevectors and screened its stability.", "This first-order formula was chosen here over the full quasi-harmonic one because it matched measured expansions better, and this crystal may have been among those compared."]}, "structure": {"cell": {"a": 10.587, "b": 6.272, "c": 4.903}, "sites": [["Mn", "4a", 0, 0, 0], ["Mn", "4c", 0.219, 0.25, 0.4862], ["Si", "4c", 0.4034, 0.25, 0.927], ["O", "4c", 0.0467, 0.25, 0.7104], ["O", "4c", 0.4063, 0.25, 0.2576], ["O", "8d", 0.164, 0.5415, 0.2867]], "relaxed_in": "r²SCAN+U (U = 1.7 eV on Mn)", "starting_structure": "a measured one from the Crystallography Open Database"}, "values": {"mean_linear_thermal_expansion_at_300_K_by_r²SCAN+U_in_10⁻⁶/K": 8.6, "mean_linear_thermal_expansion_from_300_to_1000_K_by_r²SCAN+U_in_10⁻⁶/K": 10.0, "mean_Grüneisen_parameter_at_300_K_by_r²SCAN+U": 1.24, "thermal_pressure_coefficient_at_300_K_by_r²SCAN+U_in_MPa/K": 3.2, "Reuss_bulk_modulus_at_300_K_by_r²SCAN+U_in_GPa": "121.2 (and 126.8 at 0 K without vibrations)", "heat_capacity_at_constant_pressure_at_300_K_by_r²SCAN+U_in_J/(K·mol_of_atoms)": 18.4, "volume_at_300_K_with_vibrations_by_r²SCAN+U_in_Å³_per_atom": "11.77 (and 11.63 without them)", "mean_linear_thermal_expansion_at_300_K_in_the_full_quasi-harmonic_approximation_by_r²SCAN+U_in_10⁻⁶/K": 9.0, "share_of_the_positive_part_of_the_expansion_at_300_K_that_modes_with_a_negative_Grüneisen_parameter_cancel_by_r²SCAN+U_in_%": 0}, "notes_on_the_results": {"notes": ["Thermal expansion, quasi-harmonic to first order, in the DFT code with r²SCAN+U. The phonons are frozen waves at one special wavevector, in a supercell of 56 atoms, with the crystal pulled and pushed by up to 0.8%. The wavevectors were chosen by the learned potential PET-OMat, which gives 9.5 × 10⁻⁶/K for the mean coefficient, on a structure that the potential relaxed and DFT didn't. In our tests on smaller cells such a set typically missed a denser one's mean coefficient by 1%, and one time in ten by 4%.", "At 300 K the mean linear coefficient is 8.6 × 10⁻⁶/K. The mean coefficient is 3.8 at 100 K, 7.2 at 200 K, 9.4 at 400 K, 9.8 at 500 K, 10.2 at 700 K, 10.4 at 1000 K and 10.5 at 1300 K, and averages 10.0 from 300 to 1000 K. The modes and the stiffness are kept as at 0 K, so a real crystal's coefficient usually rises further when hot.", "At 300 K the coefficient is the mean Grüneisen parameter, 1.24, times the heat capacity, 2.58 J/(K cm³), over three times the bulk modulus, 123.3 GPa by Reuss's bound, all at the volume that zero-point motion gives at 0 K. The first two multiply to the thermal pressure coefficient, by which the pressure rises at fixed volume: 3.20 MPa/K. The full quasi-harmonic approximation, which lets the crystal soften as it swells and here, as a simplification, takes each frequency as a straight line in the strain, gives 9.0 × 10⁻⁶/K, and in insulators tends to overshoot.", "The lowest third of the modes, at 159 cm⁻¹ on average and with 63% of their kinetic energy on Mn, have a Grüneisen parameter of 1.21, and add 3.7 × 10⁻⁶/K to the mean coefficient. For the middle third (323 cm⁻¹, 70% on O) those are 1.65 and 4.3, and for the highest (721 cm⁻¹, 72% on O) 0.49 and 0.7. In our test, a finer set of wavevectors typically moved such a parameter by under 0.1, but by up to 0.4, and a frequency by up to 6%. Modes with a negative Grüneisen parameter cancel under 1% of what the rest adds.", "Zero-point motion changes the static crystal's volume by +0.75%, and warming to 300 K by a further +0.45%, which makes 11.77 Å³ per atom. That takes the bulk modulus from the static crystal's 126.8 GPa to 121.2. The heat capacity at 300 K is 18.2 J/(K·mol of atoms) at constant volume, and 18.4 at constant pressure.", "The calculated modes' frequencies follow, in cm⁻¹ at the volume of 0 K, with each one's Grüneisen parameter under an even pressure in brackets. At q = (0, 1/2, 1/2): 2 × 102 (−0.15), 2 × 102 (0.28), 2 × 133 (0.30), 2 × 135 (0.43), 2 × 140 (1.11), 2 × 141 (1.48), 2 × 148 (1.72), 2 × 170 (2.00), 2 × 176 (1.52), 2 × 183 (1.56), 2 × 187 (1.53), 2 × 198 (1.65), 2 × 202 (2.20), 2 × 209 (1.47), 2 × 217 (1.68), 2 × 217 (1.66), 2 × 258 (2.23), 2 × 268 (1.84), 2 × 274 (1.91), 2 × 280 (2.47), 2 × 295 (2.11), 2 × 310 (2.00), 2 × 317 (1.75), 2 × 321 (1.25), 2 × 425 (1.22), 2 × 439 (0.82), 2 × 442 (0.64), 2 × 457 (1.02), 2 × 473 (0.48), 2 × 478 (0.37), 2 × 496 (0.25), 2 × 502 (0.24), 2 × 551 (0.62), 2 × 559 (0.74), 2 × 809 (0.59), 2 × 819 (0.57), 2 × 837 (0.55), 2 × 845 (0.56), 2 × 892 (0.54), 2 × 892 (0.55), 2 × 967 (0.64), 2 × 969 (0.65). Here q is in the reciprocal axes of the conventional cell.", "In DFT the crystal is stable at the wavevectors that were calculated, near the volume that zero-point motion gives it, and hasn't been tested elsewhere. It is stable throughout the zone in the learned potential PET-OMat, on a structure that the potential relaxed and DFT didn't. Left out are defects, melting and other changes of phase, and any anharmonicity beyond the modes' shift with strain. The spins keep their order at 0 K, so what its loss does to the volume, which makes Invar and other magnets shrink, is left out too."], "on_the_method": {"caveats": ["The wavevectors were chosen by the learned potential PET-OMat, which gives 9.5 × 10⁻⁶/K for the mean coefficient, on a structure that the potential relaxed and DFT didn't. In our tests on smaller cells such a set typically missed a denser one's mean coefficient by 1%, and one time in ten by 4%.", "For the middle third (323 cm⁻¹, 70% on O) those are 1.65 and 4.3, and for the highest (721 cm⁻¹, 72% on O) 0.49 and 0.7. In our test, a finer set of wavevectors typically moved such a parameter by under 0.1, but by up to 0.4, and a frequency by up to 6%."]}}, "run_times": {"this_calculation": ["The learned potential PET-OMat, relaxation, and quasi-harmonic phonons in supercells (28-atom unit cell): 2.5 min on 4 vCPUs (AMD EPYC).", "r²SCAN+U single point, 54 runs (spin-polarised): from 26 s (28 atoms, 105 k-points) to 4.5 min (56 atoms, 24 k-points) on 16 vCPUs, summing to 73 min.", "Together these used 20 vCPU-hours."]}}